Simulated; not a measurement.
{"formula": "LaPaN2Te", "space_group": "I4mm", "property": "electric field gradients and quadrupole couplings", "method": {"name": "r²SCAN", "program": "dft", "known_error": "In our tests on 74 crystals, 83 quadrupole couplings of various elements lay typically 10% from the measured ones, and within 25% four times in five, though small ones can be far off."}, "notes": ["The gradients are for atoms at rest. Vzz is the tensor's principal value of largest size. A coupling is the size of eQVzz/h, for the isotope's tabulated quadrupole moment Q (Stone, IAEA, INDC(NDS)-0833, 2021). The gradients are calculated with harder PAW data than usual, which can change the gradients at elements other than Pa by about a tenth.", "Spin–orbit coupling is left out, which can move the gradients at and beside Pa and Te. In our tests it moved some heavy elements' by next to nothing, and Bi's in Bi₂Se₃ by over half.", "The remaining notes are on the crystal's structure and ground state.", "Few compounds of Pa have been made, so a missing competing phase is likelier than usual.", "The gap in r²SCAN is typically 20 to 30% too narrow, by our tests.", "With spin–orbit coupling a gap in r²SCAN is usually too narrow, so it needn't be nearer the real one than the gap without."], "structure": {"cell": {"a": 4.026, "c": 13.046}, "sites": [["La", "2a", 0, 0, 0], ["Pa", "2a", 0, 0, 0.3239], ["N", "4b", 0, 0.5, 0.3941], ["Te", "2a", 0, 0, 0.6626]], "relaxed_in": "r²SCAN", "starting_structure": "a calculated one from the Alexandria database"}, "values": {"sites": {"La": {"Vzz_1e21_V_per_m2": 2.65, "asymmetry": 0.0, "isotope": "139La", "quadrupole_coupling_size_MHz": 13.2, "highest_NQR_line_MHz": 2.83}, "Pa": {"Vzz_1e21_V_per_m2": 55.7, "asymmetry": 0.0, "Vzz_axis": "along c"}, "N": {"Vzz_1e21_V_per_m2": 1.33, "asymmetry": 0.49, "isotope": "14N", "quadrupole_coupling_size_MHz": 0.658, "highest_NQR_line_MHz": 0.573}, "Te": {"Vzz_1e21_V_per_m2": 1.2, "asymmetry": 0.0}}}, "ground_state": {"method": "r²SCAN", "program": "dft", "energy_above_hull_meV_per_atom": 0, "magnetic_order": "none"}, "run_times": {"this_property": ["r²SCAN single point with electric field gradients (5 atoms, 400 k-points, 800 eV cutoff): 50 s on 4 vCPUs (Intel Xeon)."]}}